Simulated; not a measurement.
{"formula": "Cs2Sn2ICl5", "space_group": "Amm2", "property": "Bader charges", "method": {"name": "r²SCAN+rVV10, with Bader's analysis of the density", "program": "our DFT code", "known_error": "In our tests on over 100 crystals, our DFT code's and VASP's mean charges of an element differed by 0.01 e in the median, and by about 0.3 e at most, in perchlorates, where our DFT code's match a calculation with all the electrons."}, "notes": ["A Bader charge is not an oxidation state: in a salt it's usually smaller, and in an alloy it also counts how the atoms share the space.", "Our own script averages the atoms' charges, and gives any maximum of the density on a bond between two like atoms of a non-metal or metalloid to those atoms.", "The values leave out spin–orbit coupling.", "The remaining notes are on the crystal's structure and ground state.", "The gap of a halide in r²SCAN+rVV10 is typically 25 to 35% too narrow, by our tests.", "With spin–orbit coupling a gap in r²SCAN+rVV10 is usually too narrow, so it needn't be nearer the real one than the gap without."], "caution": "The crystal's structure or ground state is in some doubt; see the notes after the results.", "values": {"mean_charges_e": {"Cs": 0.88, "Sn": 1.27, "I": -0.62, "Cl": -0.74}, "mean_basin_volumes_Å3": {"Cs": 42.0, "Sn": 22.4, "I": 53.9, "Cl": 35.3}}, "structure": {"cell": {"a": 5.549, "b": 11.735, "c": 11.133}, "sites": [["Cs", "2a", 0, 0, 0], ["Cs", "2a", 0, 0, 0.4667], ["Sn", "4e", 0.5, 0.2343, 0.2276], ["I", "2b", 0.5, 0, 0.7562], ["Cl", "2b", 0.5, 0, 0.1979], ["Cl", "4d", 0, 0.2215, 0.2301], ["Cl", "4e", 0.5, 0.2054, 0.4564]], "relaxed_in": "r²SCAN+rVV10", "starting_structure": "a calculated one, made by putting other elements into a structure from the Materials Project or the Crystallography Open Database and relaxing it with the learned potential PET-OMat"}, "ground_state": {"method": "r²SCAN+rVV10", "program": "our DFT code", "energy_above_hull_meV_per_atom": 31, "magnetic_order": "none"}, "notes_on_the_results": {"notes": ["The remaining notes are on the crystal's structure and ground state.", "The crystal's relaxation moved far from the starting structure."]}, "run_times": {"this_property": ["Our DFT code, r²SCAN+rVV10 single point with Bader charges (10 atoms, 120 k-points): 41 s on 4 vCPUs (Intel Xeon)."]}}